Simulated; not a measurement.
{"formula": "CaCr2O6", "space_group": "C2/m", "property": "effective masses", "method": {"name": "r²SCAN+U without spin–orbit coupling or phonons, as the bare bands' conductivity masses, averaged over each edge's carriers at 300 K", "program": "The DFT code and BoltzTraP2 26.3.1"}, "notes": ["A carrier's mass is the harmonic mean over directions.", "The distance to the next band is the least at one k-point, among the states within 0.1 eV of the edge.", "The moments are held in their order, which a real crystal may have lost at 300 K. Another order, even of nearly the same energy, can halve or double a heavy mass.", "Values are capped at 50 mₑ. A heavier mass is only rough, and the interpolation's noise can make it far too light.", "These masses can depend strongly on the U, and with the same U two codes differed by a quarter in one of our tests. Real carriers in such a crystal may hop as small polarons, which are left out.", "The remaining notes are on the crystal's structure and ground state.", "r²SCAN+U can choose the wrong magnetic order, or give one to a crystal that really has none."], "caution": "Some of these results are doubtful; see the notes after them.", "values": {"electron_mass_mₑ": 5.2, "electron_masses_by_direction_mₑ": {"along b": 1.8, "along a": 38, "normal to the ab plane": "over 50"}, "electron_density_of_states_mass_mₑ": 11, "effective_density_of_conduction_states_at_300_K_per_cm3": 9.7e+20, "distance_to_the_next_conduction_band_of_its_spin_eV": 0.0, "hole_mass_mₑ": 3.2, "hole_masses_by_direction_mₑ": {"along b": 1.1, "at 17° from [101]": "over 50", "at 8° from [10−1]": "over 50"}, "hole_density_of_states_mass_mₑ": 8.7, "effective_density_of_valence_states_at_300_K_per_cm3": 6.4e+20, "distance_to_the_next_valence_band_of_its_spin_eV": 0.45}, "structure": {"cell": {"a": 10.51, "b": 3.732, "c": 6.704, "beta": 104.59}, "sites": [["Ca", "2a", 0, 0, 0], ["Cr", "4i", 0.2388, 0, 0.6659], ["O", "4i", 0.0993, 0, 0.7189], ["O", "4i", 0.2403, 0, 0.3879], ["O", "4i", 0.3715, 0, 0.8686]], "relaxed_in": "r²SCAN+U (U = 1 eV on Cr)", "starting_structure": "a calculated one from the Alexandria database"}, "ground_state": {"method": "r²SCAN+U", "program": "dft", "energy_above_hull_meV_per_atom": 123, "magnetic_order": "antiferromagnetic", "kind_of_order_is_decided_in_this_method": false}, "notes_on_the_results": {"notes": ["Electrons: 1.83 mₑ along b, 38.3 along a and 2900 normal to the ab plane, with a harmonic mean of 5.24. Their density-of-states mass, with all bands and valleys, is 11.4 mₑ. At the edge's own wavevector, the next band of its spin lies 0.13 eV higher. Among the states within 0.1 eV of the edge, that vertical distance falls to zero.", "Holes: 1.08 mₑ along b, 1000 at 17° from [101] and 5500 at 8° from [10−1], with a harmonic mean of 3.25. Their density-of-states mass, with all bands and valleys, is 8.70 mₑ. At the edge's own wavevector, the next band of its spin lies 0.48 eV lower. Among the states within 0.1 eV of the edge, that vertical distance falls to about 0.45 eV.", "The gap of these bands, 0.97 eV, is well under HSE06's, 2.55, but HSE06 can overstate the gaps of such compounds, so either may be the nearer.", "The magnetic cell is twice as large as the crystal's primitive cell. That folds the bands, so the next band can be the same one, brought from another wavevector.", "The remaining notes are on the crystal's structure and ground state.", "The magnetic order is undecided, since the lowest states are too close to rank with confidence.", "The gap depends on the order: in r²SCAN+U and on the same k-points, another state, with a net moment of 2.0 μB per formula unit, has a gap that is 0.19 eV narrower.", "In our tests on oxides of tetravalent or pentavalent Cr, so narrow a gap in r²SCAN with a U was typically a quarter of HSE06's. So it may be several times too narrow, though the only one that we could set against measurement was too wide."], "on_the_method": {"known_error": "We have no test on magnets or on bands as narrow as its electrons' and holes', whose masses depend strongly on the functional and the U, and whose real carriers often hop as small polarons."}}, "run_times": {"this_property": ["r²SCAN+U single point with band energies, 6 runs (18 atoms, 180 k-points, spin-polarised): from 19 s (bands at 1 k-point) to 87 s (bands at 320 k-points) on 16 vCPUs (Intel Xeon), summing to 5.6 min.", "BoltzTraP2, band interpolation and Boltzmann transport (18 atoms, 8 bands, 572 irreducible k-points): 7 s on 4 vCPUs (AMD EPYC).", "Together these used 90 vCPU-minutes."]}}